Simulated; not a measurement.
{"formula": "Fe2Pt5Ga", "space_group": "Pbam", "property": "electric field gradients and quadrupole couplings", "method": {"name": "r²SCAN", "program": "dft", "known_error": "These runs use the DFT code's usual PAW data, as the ground state did."}, "notes": ["The gradients are for atoms at rest. Vzz is the tensor's principal value of largest size. A coupling is the size of eQVzz/h, for the isotope's tabulated quadrupole moment Q (Stone, IAEA, INDC(NDS)-0833, 2021). A site's number counts its element's sites in the structure's order.", "Spin–orbit coupling is left out, which can move the gradients at and beside Pt. In our tests it moved some heavy elements' by next to nothing, and Bi's in Bi₂Se₃ by over half.", "The gradients are those of the magnetic state, whose order, uneven filling of the orbitals or slight distortion can give a site a gradient or an asymmetry that the structure's symmetry forbids. Where it makes a site's atoms differ, the largest is given. An NQR line leaves out the hyperfine field of that order, which would split it.", "The remaining notes are on the crystal's structure and ground state.", "r²SCAN puts the magnetic metals Cr, Fe and Co too low in energy beside many of their compounds, so one that has been made can seem unstable, most of all where that element is among its competing phases.", "A non-collinear magnetic order, of which none was calculated, may be lower.", "r²SCAN can give a metal moments that are too large, or that the real one lacks, and can choose the wrong order."], "caution": "Some of these results are doubtful; see the notes after them.", "values": {"sites": {"Fe": {"Vzz_1e21_V_per_m2": 6.11, "asymmetry": 0.48}, "Pt1": {"Vzz_1e21_V_per_m2": 16.4, "asymmetry": 0.05, "Vzz_axis": "at 50° to its shortest bond (to Fe)"}, "Pt2": {"Vzz_1e21_V_per_m2": 7.91, "asymmetry": 0.27, "Vzz_axis": "at 51° to its shortest bond (to Ga)"}, "Pt3": {"Vzz_1e21_V_per_m2": -7.54, "asymmetry": 0.21, "Vzz_axis": "at 63° to its shortest bond (to Ga)"}, "Ga": {"Vzz_1e21_V_per_m2": 5.15, "asymmetry": 0.13, "isotope": "69Ga", "quadrupole_coupling_size_MHz": 21.3, "highest_NQR_line_MHz": 10.7}}}, "structure": {"cell": {"a": 5.452, "b": 10.716, "c": 3.975}, "sites": [["Fe", "4g", 0.196, 0.1376, 0], ["Pt", "2b", 0, 0, 0.5], ["Pt", "4g", 0.2062, 0.3897, 0], ["Pt", "4h", 0.0528, 0.7416, 0.5], ["Ga", "2d", 0, 0.5, 0.5]], "relaxed_in": "r²SCAN", "starting_structure": "a calculated one from the Alexandria database"}, "ground_state": {"method": "r²SCAN", "program": "dft", "energy_above_hull_meV_per_atom": 1, "magnetic_order": "antiferromagnetic"}, "notes_on_the_results": {"notes": ["By Löwdin's projections in the DFT code, Pt1's d orbitals hold 9.07 electrons, and dxy + dx²−y² − (dxz + dyz)/2 − dz² is −0.02, with z along the axis of Vzz; Pt2's d orbitals hold 9.06 electrons, and dxy + dx²−y² − (dxz + dyz)/2 − dz² is −0.02, with z along the axis of Vzz; Pt3's d orbitals hold 9.06 electrons, and dxy + dx²−y² − (dxz + dyz)/2 − dz² is +0.04, with z along the axis of Vzz. These counts move charge from anions to cations, so they compare only between sites with like neighbours, and to about 0.03 electron. A positive imbalance makes Vzz more positive, but uneven p orbitals, which aren't counted, often outweigh it.", "The gradient at Pt1, Pt2 and Pt3 is what is left of large parts that cancel.", "At Fe and Ga, a coarser mesh of k-points may change the gradient by up to a quarter, or by 0.04 × 10²¹ V/m² where it is small.", "We haven't compared a gradient at Pt1, Pt2 and Pt3 with measurement, so the known error doesn't cover it."]}, "run_times": {"this_property": ["r²SCAN single point with electric field gradients (32 atoms, 240 k-points, spin-polarised): 1.9 min on 16 vCPUs (Intel Xeon).", "r²SCAN single point with electric field gradients on a coarser k-mesh as a check (32 atoms, 108 k-points, spin-polarised): 2.0 min on 16 vCPUs (Intel Xeon).", "r²SCAN single point (32 atoms, 240 k-points, spin-polarised): 5.6 min on 16 vCPUs (Intel Xeon).", "Together these used 2.6 vCPU-hours."]}}